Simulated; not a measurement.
{"formula": "Ba2Sr6Ni", "space_group": "Fm-3m", "property": "a calculation that gave no result", "of": {"calculation": "the spins' linear response", "settings": {"transition": "Curie", "functional": "r2SCAN"}}, "method": {"name": "the spins' linear response, for the crystal as relaxed in r²SCAN", "program": "dft"}, "caution": "The crystal's structure or ground state is in some doubt; see the notes after the results.", "structure": {"cell": {"a": 12.316}, "sites": [["Ba", "8c", 0.25, 0.25, 0.25], ["Sr", "24e", 0.241, 0, 0], ["Ni", "4a", 0, 0, 0]], "relaxed_in": "r²SCAN", "starting_structure": "a calculated one from the Alexandria database"}, "ground_state": {"method": "r²SCAN", "program": "dft", "energy_above_hull_meV_per_atom": 24, "magnetic_order": "ferromagnetic"}, "notes_on_the_results": {"notes": ["The calculation in r²SCAN gave no ordering temperature. The response couldn't be completed, as happens where a moment dies on the finer mesh or the state is unstable, so there are no values.", "The remaining notes are on the crystal's structure and ground state.", "DFT often gives a metal weak moments that the real one lacks, so this one's may not be real."]}, "run_times": {"this_calculation": ["r²SCAN single point (9 atoms, 3×3×3 k-mesh, spin-polarised, light settings): 24 s on 4 vCPUs (AMD EPYC).", "r²SCAN single point with exchange couplings, stopped by an error (9 atoms, 6×6×6 k-mesh, spin-polarised): 4.8 min on 16 vCPUs (AMD EPYC).", "Together these used 79 vCPU-minutes."]}}